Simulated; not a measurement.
{"formula": "CsTiBr3", "space_group": "C2/m", "property": "surface energy and band edges", "of": {"face": "(3 1 -1)", "termination": "Cs0.5Br (out of CsBr3), with half a plane of Ti at 0.80 Å, Cs0.5Br2 (out of CsBr3) at 1.63 Å and Ti at 2.45 Å beneath it as cut"}, "method": {"name": "r²SCAN+U+rVV10 (U = 1.4 eV on Ti) on a slab", "program": "dft"}, "notes": ["The cut isn't flat, but goes round some atoms.", "The cut breaks 16.3 Cs–Br (3.78 to 3.96 Å) and 3.1 Ti–Br (2.69 to 2.71 Å) bonds per nm², for the two new faces together.", "In the slab, the orbitals that have a U started from the crystal's own filling. The free atoms were slightly shaken. The outer ions' other fillings weren't searched, and one may lie lower.", "The slab is bare and stoichiometric. A learned potential (PET-OMat) chose its cut and starting positions, from which r²SCAN+U+rVV10 relaxed it, with its middle held.", "The remaining notes are on the crystal's structure and ground state.", "The crystal's structure is within 0.1 Å of space group P6_3/mmc.", "In our tests on five chlorides and bromides, the gap in r²SCAN with a U was up to 1.5 eV too narrow.", "r²SCAN+U+rVV10 can choose the wrong magnetic order, or give one to a crystal that really has none.", "With a U, an order of the d orbitals can distort a crystal far more than it really does."], "caution": "Some of these results are doubtful; see the notes after them.", "structure": {"cell": {"a": 13.143, "b": 7.563, "c": 6.491, "beta": 90.43}, "sites": [["Cs", "4i", 0.3331, 0, 0.2499], ["Ti", "2a", 0, 0, 0], ["Ti", "2c", 0, 0, 0.5], ["Br", "4i", 0.165, 0, 0.7528], ["Br", "8j", 0.0818, 0.2482, 0.2539]], "relaxed_in": "r²SCAN+U+rVV10 (U = 1.4 eV on Ti)", "starting_structure": "a measured one from the Crystallography Open Database", "slab": {"atoms": 80, "thickness_A": 13.1, "surface_cell": {"a": 9.95, "b": 19.93, "gamma": 97.7}}}, "values": {"surface_energy_J_per_m2": null, "ionisation_energy_eV": null, "electron_affinity_eV": null}, "ground_state": {"method": "r²SCAN+U+rVV10", "program": "dft", "energy_above_hull_meV_per_atom": 0, "magnetic_order": "antiferromagnetic", "kind_of_order_is_decided_in_this_method": false}, "notes_on_the_results": {"notes": ["Those differ slightly, which adds to the error of any difference between the runs, and can by itself fail a check.", "The slab, or the cell that it's set against, may not have kept the crystal's state of spins and orbitals. So its figures are unreliable, and none is given as a value.", "The remaining notes are on the crystal's structure and ground state.", "The crystal's relaxation began in space group P6_3/mmc with 10 atoms in the primitive cell, and didn't keep that symmetry.", "The magnetic order is undecided, since the lowest states are too close to rank with confidence.", "The gap depends on the order: in r²SCAN+U+rVV10 and on the same k-points, another state, with a net moment of 2.0 μB per formula unit, has a gap that is 0.12 eV narrower."], "on_the_method": {"known_error": "None applies, since it gives no value."}}, "run_times": {"this_property": ["The learned potential PET-OMat, first guess at the structure, which DFT may not use (20 atoms): 10 s on 4 vCPUs (AMD EPYC).", "The learned potential PET-OMat, screening and relaxations of candidate slabs, 4 runs (at most 96 atoms): from 56 s (1 face) to 3.9 min (12 faces) on 16 vCPUs, summing to 7.2 min.", "r²SCAN+U+rVV10 relaxation in a fixed cell, with its SCF unconverged (60 atoms, 3 k-points, spin-polarised, cell with vacuum, 2 steps): 83 min on 16 vCPUs (AMD EPYC).", "r²SCAN+U+rVV10 relaxation in a fixed cell (60 atoms, 3 k-points, spin-polarised, cell with vacuum, 7 steps): 2.1 h on 32 vCPUs (AMD EPYC).", "r²SCAN+U+rVV10 single point, 14 runs (spin-polarised): from 12 s (20 atoms, 28 k-points) to 12 min (100 atoms, 6 k-points, cell with vacuum) on 16 vCPUs (AMD EPYC), summing to 36 min.", "r²SCAN+U+rVV10 single point (60 atoms, 10 k-points, spin-polarised, cell with vacuum): 7.3 min on 32 vCPUs (AMD EPYC).", "r²SCAN+U+rVV10 relaxation in a fixed cell, 8 runs (spin-polarised): from 50 s (20 atoms, 28 k-points, 4 steps) to 20 min (60 atoms, 4 k-points, cell with vacuum, 13 steps) on 16 vCPUs (AMD EPYC), summing to 61 min.", "r²SCAN+U+rVV10 relaxation in a fixed cell (100 atoms, 3 k-points, spin-polarised, cell with vacuum, 5 steps): 4.0 min on 32 vCPUs (AMD EPYC).", "r²SCAN+U+rVV10 single point with band energies, 3 runs (spin-polarised): from 12 s (20 atoms, 16 k-points, bands at 1 k-point) to 12 min (100 atoms, 6 k-points, bands at 14 k-points, cell with vacuum) on 16 vCPUs (AMD EPYC), summing to 23 min.", "HSE06 single point with band energies, 2 runs (20 atoms, 16 k-points, bands at 6 k-points, spin-polarised): 64 to 75 s each on 32 vCPUs (AMD EPYC).", "PBEsol+U single point, 2 runs (20 atoms, 4 k-points, spin-polarised): 12 to 22 s each on 4 vCPUs (AMD EPYC).", "PBEsol+U search for the lowest filling of the orbitals (20 atoms, 4 k-points, spin-polarised, light settings): 56 s on 4 vCPUs (AMD EPYC).", "HSE06 single point, with its SCF unconverged, 4 runs (60 atoms, 2 k-points, spin-polarised, cell with vacuum): 11 to 19 min each on 32 vCPUs (AMD EPYC), summing to 60 min.", "r²SCAN+U+rVV10 single point, with its SCF unconverged (100 atoms, 6 k-points, spin-polarised, cell with vacuum): 47 min on 32 vCPUs (AMD EPYC).", "r²SCAN+U+rVV10 single point (100 atoms, 6 k-points, spin-polarised, cell with vacuum): 3.9 h on 32 vCPUs (Intel Xeon).", "Together these used 313 vCPU-hours.", "These runs were for 6 cuts of its faces together."]}}